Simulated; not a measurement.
{"title": "W dissolved in Ir", "series": ["Guests in Ir, on the host's site", "W in elemental metals, on the host's site"], "method": "Plane-wave PAW DFT in our DFT code, in a neutral periodic cell of the ideal crystal, of fixed size, at 0 K, with no zero-point energy or spin–orbit coupling. The learned potential PET-OMat-S 1.0 proposed starting structures, and gives none of the values. r²SCAN relaxed them with quicker settings: a 2×2×2 k-mesh, a smearing of 0.2 eV, coarser grids, larger cores for a host's late metals, and plane waves that fade out around 390 eV. r²SCAN's energies are single points at those structures, on a 6×6×6 mesh (interpolated from a coarser one) with that cutoff at 570 eV and a search for lower electronic and magnetic states, and are extrapolated from a smearing of 0.1 eV to none. PBEsol, RPBE and optB86b-vdW gave single points on the coarse mesh, with spin only where r²SCAN has moments and with those structures stretched to each one's own lattice, and take r²SCAN's correction for the mesh.", "definitions": "A solution energy is that of putting one guest atom in the crystal, and is positive where that costs energy. The guest comes from body-centred cubic W. A removed host atom joins the host. A relaxation volume is by how much the defect would swell a free crystal, from the cell's pressure. The strain energy is roughly what that swelling would take off the solution energy, and hasn't been taken off. A route's highest saddle includes the making of any vacancy, and so is its activation energy in equilibrium, along its easiest direction. Routes and sites that aren't listed aren't compared, and may be lower.", "known_errors": "These solution energies haven't been checked against measurements. In metals, solutes' activation energies by vacancies were on average 6% off the measured ones, and their differences 74%. That misses our mark for the differences. In tests, a final mesh 1.6 times as dense moved 9 solution energies by 0.03 eV on average (0.9% of their size, and 0.06 eV at most). Cells of twice the size moved 15 solution energies by 0.05 eV on average (1.4% of their size, and 0.19 eV at most). VASP in our DFT code's place moved 9 solution energies by 0.01 eV on average (0.3% of their size, and 0.03 eV at most).", "host": {"name": "Ir", "structure": "face-centred cubic", "space_group": "Fm-3m (225)", "r²SCAN lattice constants, Å": [3.845, 3.845, 3.845], "r²SCAN bulk modulus, GPa": 377, "supercell": "108 sites, at least 11.53 Å from their images"}, "sites": {"on the Ir site": {"solution energy, eV": {"r²SCAN": -1.3, "PBEsol": -1.33, "RPBE": -1.26, "optB86b-vdW": -1.3}, "agreement": "r²SCAN, PBEsol, RPBE and optB86b-vdW put it from -1.33 to -1.26 eV, a spread of 5% of r²SCAN's value.", "in r²SCAN": {"guest's nearest atoms' distances, Å": {"Ir": [2.7, 2.7, 2.7, 2.7, 2.7, 2.7, 2.7, 2.7, 2.7, 2.7, 2.7, 2.7]}, "guest's Bader charge, e": 1.37, "guest's Bader volume, Å³": 11.6, "guest's moment, μB": 0.0, "relaxation volume, Å³": 1.3, "those distances in the perfect crystal, Å": {"Ir": [2.72, 2.72, 2.72, 2.72, 2.72, 2.72, 2.72, 2.72, 2.72, 2.72, 2.72, 2.72]}, "guest's distance from the site, Å": 0.0, "largest move of a host atom, Å": 0.02, "strain energy of the fixed cell, eV": 0.0, "atoms around the guest (x y z from it, Å)": "Ir 0.00 1.91 1.91; Ir 1.91 1.91 0.00; Ir 1.91 0.00 1.91; Ir 1.91 -1.91 0.00; Ir 0.00 1.91 -1.91; Ir -1.91 0.00 1.91; Ir 1.91 0.00 -1.91; Ir 0.00 -1.91 1.91; Ir -1.91 1.91 0.00; Ir 0.00 -1.91 -1.91; Ir -1.91 -1.91 0.00; Ir -1.91 0.00 -1.91"}}}, "compared": {"each route's highest saddle over the guest on its lowest site, eV": {"by vacancies": {"r²SCAN": 4.85, "PBEsol": 5.11, "RPBE": 4.45, "optB86b-vdW": 4.85}}}, "run_times": ["r²SCAN relaxation of the perfect supercell, in our DFT code (108 atoms): 62 s on 16 vCPUs (AMD EPYC).", "r²SCAN single points at the full cutoff, on the fine mesh with a search for lower electronic states, and on the coarse mesh, in our DFT code, 2 runs (108 atoms): 1,008 to 1,034 s each on 16 vCPUs (AMD EPYC).", "single points in PBEsol, RPBE, optB86b-vdW, in our DFT code, 2 runs (108 atoms): 226 to 346 s each on 8 vCPUs (AMD EPYC).", "relaxations of a reference crystal or molecule in each functional, in our DFT code, 4 runs (1 atoms): 8 to 13 s each on 8 vCPUs (AMD EPYC).", "a search for single sites' forms with the learned potential PET-OMat-S 1.0, which only proposes structures (108 atoms): 50 s on 4 vCPUs (AMD EPYC).", "r²SCAN relaxations of one site, in our DFT code (108 atoms): 195 s on 8 vCPUs (AMD EPYC)."]}